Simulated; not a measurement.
{"formula": "Ga2TeSe2", "space_group": "I4_1md", "property": "point defect", "of": {"defect": "F on Te's site"}, "method": {"name": "r²SCAN+rVV10 supercell at one k-point, searched from several starting structures in PBEsol, corrected for its size, and set against HSE06's band edges", "program": "VASP 6.6.1, with our DFT code for the band edges and the permittivity, and pydefect 0.10.1 for the correction", "known_error": "Twenty donors' levels were 0.15 eV from measured ones on average, but the seven deeper than 0.1 eV were 0.4 off and the worst 1.4; formation energies were 0.5 eV off for Schottky and Frenkel pairs, nearly all in halides, and a like calculation of neutral oxygen vacancies was 0.8 eV off."}, "notes": ["Charges from +1 to −1 were calculated, in a supercell of 50 atoms whose images lie 10.7 Å apart. There, at one mean-value k-point, away from Γ, VASP relaxed ten defect structures with PBEsol, and then, with r²SCAN+rVV10, the best at each charge that the defect held. A relaxation stops, often at its first step in the second functional, once it is predicted to gain under 4 meV more in the first or 8 meV in the second, and that gain is counted. One that runs out of steps may have up to 50 meV left. The size correction (after Kumagai and Oba) uses a static permittivity of 7.8 to 9.5 by axis.", "F₂ is taken as no richer than at 1000 K and 1 bar, and all else is at 0 K.", "The remaining notes are on the crystal's structure and ground state.", "The gap in r²SCAN+rVV10 is typically 20 to 30% too narrow, by our tests.", "With spin–orbit coupling a gap in r²SCAN+rVV10 is usually too narrow, so it needn't be nearer the real one than the gap without."], "caution": "Some of these results are doubtful; see the notes after them.", "structure": {"cell": {"a": 7.279, "c": 10.672}, "sites": [["Ga", "8b", 0, 0.2252, 0], ["Te", "4a", 0, 0, 0.5994], ["Se", "8b", 0, 0.2497, 0.2256]], "relaxed_in": "r²SCAN+rVV10", "starting_structure": "a calculated one from the Materials Project"}, "values": {"host_band_gap_eV": 2.52, "stable_charges": [1, 0, -1], "transition_levels": [{"charges": "+1/0", "above_valence_band_eV": 1.09, "below_conduction_band_eV": 1.44}, {"charges": "0/-1", "above_valence_band_eV": 1.31, "below_conduction_band_eV": 1.22}], "formation_energy_with_fermi_level_at_valence_band_top_eV": {"+1": 0.9, "0": 1.99, "-1": 3.3}, "formation_energy_with_fermi_level_in_mid_gap_eV": 1.99, "growth_for_these_energies": {"favours_the_defect": "most", "chemical_potentials_from_elements_at_0_K_eV": {"F": -3.73, "Te": -0.29}, "in_equilibrium_with": ["solid Ga₂Se₃ from the Materials Project", "solid GaF₃ from the Materials Project", "solid GaSe from the Materials Project"]}, "unpaired_electrons": {"+1": 0, "0": 1, "-1": 0}, "capture_of_a_carrier": {"charge_before": -1, "captures": "hole", "zero_phonon_line_eV": 1.31, "relaxation_energy_eV": 0.67, "mean_phonon_energy_meV": 13, "huang_rhys_factor": 49.8, "classical_barrier_to_nonradiative_capture_eV": 0.15, "emission_peak_if_radiative_eV": 0.64, "emission_width_at_300_K_eV": 0.44}}, "ground_state": {"method": "r²SCAN+rVV10", "program": "our DFT code", "energy_above_hull_meV_per_atom": 0, "magnetic_order": "none"}, "notes_on_the_results": {"notes": ["Aligned by the mean electrostatic potential, HSE06's valence-band top lies 0.24 eV below r²SCAN+rVV10's, and its conduction-band bottom 0.27 eV above r²SCAN+rVV10's, whose gap is 2.01 eV with the supercell's settings. These values leave out spin–orbit coupling, which narrows the ground state's gap by 0.17 eV. Unless it is said below, a deep level stays put while those edges move, so its depth changes by that edge's shift.", "At a charge of +1, it has 2 Ga at 2.01 Å, where Te had 2 Ga at 2.57 Å, and lies 1.2 Å off the site. At a charge of 0, with one unpaired electron and 48% of the atoms' spin on one Ga, it has 2 Ga at 1.84 to 2.43 Å, where Te had 2 Ga at 2.57 Å, and lies 1.2 Å off the site. At a charge of −1, it has 2 Ga at 1.81 to 2.48 Å, where Te had 2 Ga at 2.57 Å, and lies 1.2 Å off the site, and one Ga atom has moved 0.8 Å towards the defect's site.", "At a charge of −1 the defect can capture a hole from the valence-band top, which frees 1.31 eV. The atoms then move, by 6.3 amu^½ Å in mass-weighted distance, and give 0.67 eV to phonons, so the emission peaks at 0.64 eV. Of that relaxation, 0.07 eV is the correction for the cell's size, mostly for the ions' polarisation beyond it. The motion and its forces are only those within the cell. By the forces that set off that motion, the phonons' mean energy is 13 meV, and so the Huang–Rhys factor is 50. That makes the band 0.22 eV wide at half its height in the cold, and 0.44 eV at 300 K. The two states' parabolas cross 0.15 eV up, which is the classical barrier to capture without light. Any error in HSE06's gap passes into these energies. Stiff modes rule the phonons' mean energy, so the Huang–Rhys factor is a lower bound. In our tests in GaN, this method's emission peaks were 0.15 to 0.9 eV too low.", "The charge 0 is stable by only 0.11 eV, which is within this method's error, so it may not be stable at all. Only the nearest neighbours are listed, so longer bonds may be left out. HSE06 often makes so wide a gap too narrow, by a few tenths of an eV or, in the widest, by over 2 eV, so levels may lie further from one edge or both than is given, and one just inside the true gap may be missed. The edges' error also passes into the formation energies of charged states, and of those with a shallow or localised carrier."]}, "run_times": {"this_property": ["Our DFT code, r²SCAN single point, 2 runs (10 atoms): 11 s (75 k-points) and 16 s (5×5×5 k-mesh) on 4 vCPUs (Intel Xeon 6975P-C).", "Our DFT code, r²SCAN single point with band energies, 3 runs (10 atoms, 75 k-points): from 13 s (bands at 4 k-points) to 23 s (bands at 43 k-points) on 4 vCPUs, summing to 56 s.", "Our DFT code, HSE06 single point with band energies (10 atoms, 75 k-points, bands at 1 k-point): 83 s on 16 vCPUs (AMD EPYC).", "Our DFT code, r²SCAN DFPT Γ-point phonons, permittivity and Born charges with their ground state (10 atoms, 75 k-points, further k-points of its own for the field's response): 49 s on 16 vCPUs (AMD EPYC).", "pydefect, finite-size charge corrections, 10 runs: 2 to 3 s each on 4 vCPUs, summing to 24 s.", "Its runs, timed or not, include those on the perfect crystal, and any on an element, but not those behind its hull of competing phases."]}}